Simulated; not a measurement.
{"formula": "ZrTaMnFe", "space_group": "F-43m", "property": "orbital make-up of the electronic states", "method": {"name": "r²SCAN, with Löwdin's projections of the states", "program": "our DFT code", "known_error": "In our tests on 61 crystals, our DFT code and VASP agreed within 0.05 eV on a centre and 1 point on a share nine times in ten, but another choice of orbitals often changes a share by 10 to 60% of itself, and typically moves a centre by 0.1 eV, or by 0.3 for an early metal's d and 0.7 for a metal's p."}, "notes": ["Our DFT code projects the states on free atoms' orbitals, made orthogonal by Löwdin's method, and our own script averages over energy, so counts and shares are approximate.", "A shell's centre is the mean energy of the middle 80% of its filled states, over all its element's atoms, and its marks are the means around their 10% and 90% points. Its count includes its share of the bonds, so a formally empty shell has one too.", "Energies are from the Fermi level, and states are counted down to −12 eV, or −17 for Zr 4d and Ta 5d. A shell may have gaps between its marks, so its centre is a mean and needn't be a level. Weight in a distant band can pull a mark far out, and the centre too.", "Densities of states are of both spins, and are converged to about 5%, except beside narrow peaks and in dips. Those at the Fermi level are averaged over about 0.1 eV, so beside a steep edge they take in its tail.", "The rest of the states lies in shells that aren't named, such as most elements' outer s, or in no orbital, as between the atoms. Most metals' empty p shells aren't projected on, so their neighbours' counts and shares take in part of that weight.", "These states are calculated without spin–orbit coupling, which would split Ta 5d.", "The remaining notes are on the crystal's structure and ground state.", "r²SCAN puts the magnetic metals Cr, Fe and Co too low in energy beside many of their compounds, so one that has been made can seem unstable, most of all where that element is among its competing phases.", "r²SCAN can give a metal moments that are too large, or that the real one lacks, and can choose the wrong order."], "values": {"filled_shells": {"Zr 4d": {"electrons_per_atom": 3.2, "centre_eV": -2.57, "lower_mark_eV": -4.4, "upper_mark_eV": -1.0}, "Ta 5d": {"electrons_per_atom": 4.0, "centre_eV": -2.51, "lower_mark_eV": -4.0, "upper_mark_eV": -1.1}, "Mn 3d": {"electrons_per_atom": 6.0, "centre_eV": -1.57, "lower_mark_eV": -3.2, "upper_mark_eV": -0.7}, "Fe 3d": {"electrons_per_atom": 6.9, "centre_eV": -1.92, "lower_mark_eV": -3.4, "upper_mark_eV": -0.8}}, "states_at_the_fermi_level_per_eV_per_atom": 0.35, "mean_states_per_eV_per_atom_in_ranges_from_the_fermi_level": {"−1.5 to 0 eV": 1.33, "−0.3 to 0 eV": 0.26, "0 to 0.3 eV": 0.46, "0 to 1.5 eV": 0.83}, "shares_at_the_fermi_level_percent": {"Fe 3d": 32, "Mn 3d": 25, "Ta 5d": 17, "Zr 4d": 11, "the rest": 15}, "states_at_the_fermi_level_per_eV_per_atom_of_its_element": {"Zr 4d": 0.16, "Ta 5d": 0.24, "Mn 3d": 0.35, "Fe 3d": 0.45}}, "structure": {"cell": {"a": 6.204}, "sites": [["Zr", "4a", 0, 0, 0], ["Ta", "4b", 0.5, 0.5, 0.5], ["Mn", "4c", 0.25, 0.25, 0.25], ["Fe", "4d", 0.75, 0.75, 0.75]], "relaxed_in": "r²SCAN", "starting_structure": "a calculated one from the Alexandria database"}, "ground_state": {"method": "r²SCAN", "program": "our DFT code", "energy_above_hull_meV_per_atom": 147, "magnetic_order": "antiferromagnetic"}, "notes_on_the_results": {"notes": ["Within 1.5 eV of the Fermi level the density of states, per eV and atom and averaged over about 0.1 eV, is highest (2.46) at −1.20 eV. It stays above half of that from −2.43 to −0.73 eV, which reaches beyond those 1.5 eV. Within 1.5 eV of the Fermi level it is lowest (0.23) at −0.20 eV."]}, "run_times": {"this_property": ["Our DFT code, r²SCAN single point with density of states (16 atoms, 6×6×6 k-mesh, 11×11×11 k-mesh for the density of states, spin-polarised): 1.9 min on 16 vCPUs (Intel Xeon)."]}}